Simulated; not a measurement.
{"formula": "Y2O3", "space_group": "Ia-3", "property": "point defect", "of": {"defect": "interstitial Pd"}, "method": {"name": "HSE06 supercell at one k-point, with the atoms relaxed from where r²SCAN left them after a search in PBEsol, and corrected for its size, with r²SCAN's changes of energy in a larger supercell of 160 atoms", "program": "VASP 6.6.1, with our DFT code for the band gap and the permittivities, and pydefect 0.10.1 for the correction", "known_error": "Twelve levels of V to Ni in five semiconductors, none an oxide or halide, lay 0.2 eV too near the valence band on average and up to 0.75; those tests had no larger supercell, no relaxation in the hybrid and no 4d or 5d guest. This method failed a later check on impurities of many sorts, though it would have passed without the cases in Ge. It missed 11 of 52 measured levels, and we allowed at most a fifth. With each missed one put at a band edge, it was off by 17% of the gap on average, and a guess of mid-gap by 24%. That leaves out 54 more, which it hadn't settled or hadn't been run for. Of the 33 in hosts other than Ge it missed 2, and was off by 9%, against that guess's 24%."}, "notes": ["Where Pd has a partly filled d or f shell, its levels are less sure, since its starting structures and spins come from semilocal functionals, and a hybrid too can misplace such a shell.", "No charge more positive than +4 was calculated, though it may reach one, so a level may be missing. Each charge's spin was chosen at a k-point that splits degenerate levels, and in PBEsol unless another came close there, so a higher one may be the true one. Only its likeliest places were calculated, so a lower one may have been missed. Only the nearest neighbours are listed, so longer bonds may be left out.", "The remaining notes are on the crystal's structure and ground state.", "The gap in r²SCAN is typically 20 to 30% too narrow, by our tests."], "caution": "Some of these results are doubtful; see the notes after them.", "values": {"host_band_gap_eV": 5.65, "stable_charges": [4, 3, 2, 1, 0, -2], "further_charges_may_be_stable": true, "transition_levels": [{"charges": "+4/+3", "above_valence_band_eV": 0.72, "below_conduction_band_eV": 4.93}, {"charges": "+3/+2", "above_valence_band_eV": 1.07, "below_conduction_band_eV": 4.58}, {"charges": "+2/+1", "above_valence_band_eV": 1.99, "below_conduction_band_eV": 3.66}, {"charges": "+1/0", "above_valence_band_eV": 2.9, "below_conduction_band_eV": 2.76}, {"charges": "0/-2", "above_valence_band_eV": 5.28, "below_conduction_band_eV": 0.38}], "capture_of_a_carrier": {"charge_before": 0, "captures": "hole", "zero_phonon_line_eV": 2.9, "relaxation_energy_eV": 1.83, "mean_phonon_energy_meV": null, "huang_rhys_factor": null, "classical_barrier_to_nonradiative_capture_eV": null, "emission_peak_if_radiative_eV": 1.07, "emission_width_at_300_K_eV": 0.77}}, "structure": {"cell": {"a": 10.61}, "sites": [["Y", "8a", 0, 0, 0], ["Y", "24d", 0.2826, 0, 0.25], ["O", "48e", 0.0983, 0.1408, 0.6299]], "relaxed_in": "r²SCAN", "starting_structure": "a measured one from the Crystallography Open Database"}, "ground_state": {"method": "r²SCAN", "program": "our DFT code", "energy_above_hull_meV_per_atom": 0, "magnetic_order": "none"}, "notes_on_the_results": {"notes": ["Charges from +4 to −4 were calculated, in a supercell of 80 atoms whose images lie 10.6 Å apart. There, at one mean-value k-point, away from Γ, VASP relaxed 26 defect structures with PBEsol, and then, with r²SCAN, the best at each charge that the defect held. A relaxation stops, often at its first step in the second functional, once it is predicted to gain under 4 meV more in the first or 8 meV in the second, and that gain is counted. One that runs out of steps may have up to 50 meV left. The size correction (after Kumagai and Oba) uses a static permittivity of 12.8.", "VASP then relaxed the perfect cell and nine of the defect's structures in HSE06, on the same lattice. The perfect cell's atoms moved by up to 0.01 Å, which gained 0.01 eV, and the defect's structures were given the same moves beforehand. The valence-band top is the perfect cell's highest level, moved by r²SCAN's step from its k-point to the true top, and the gap of 5.7 eV is HSE06's by our DFT code.", "With r²SCAN, VASP also relaxed the states that are stable or nearly so in a larger supercell, of 160 atoms whose images lie 15.0 Å apart, and corrected them likewise. That changed their energies by +0.17 eV at +4, +0.09 eV at +3, +0.02 eV at +2, −0.01 eV at +1, −0.02 eV at 0, −0.01 eV at −1, −0.05 eV at −2 and −0.07 eV at −3. HSE06 wasn't run in that cell, and its energies at those charges are given the same changes.", "As the Fermi level rises through the gap, the defect's charge goes from +4 to +3, then +2, then +1, then 0, then −2. (+4/+3) lies 0.72 eV above the valence-band top and 4.93 eV below the conduction-band bottom. (+3/+2) lies 1.07 eV above the valence-band top and 4.58 eV below the conduction-band bottom. (+2/+1) lies 1.99 eV above the valence-band top and 3.66 eV below the conduction-band bottom. (+1/0) lies 2.90 eV above the valence-band top and 2.76 eV below the conduction-band bottom. (0/−2) lies 5.28 eV above the valence-band top and 0.38 eV below the conduction-band bottom. It takes more than one electron at once, but there the charge −1 lies 0.08 eV higher, so near that a negative U isn't shown.", "Counting from the valence-band top, the study from r²SCAN's energies, in the same gap, has (+4/+3) at 0.80 eV; (+3/+2) at 1.29 eV; (+2/+1) at 2.04 eV; (+1/0) at 2.87 eV; (0/−2) at 5.18 eV.", "At a charge of +2, it has 4 O at 2.08 Å. At a charge of +1, with one unpaired electron and 63% of the atoms' spin on one Pd, it has 6 O at 2.27 to 2.52 Å. At a charge of +3, with one unpaired electron and 48% of the atoms' spin on one Pd, it has 6 O at 2.06 to 2.31 Å. At a charge of 0, it has 2 O at 1.99 Å. At a charge of +4, it has 6 O at 2.03 Å.", "The defect's own relaxation in HSE06 gained 0.04 eV at +4, 0.02 eV at +3, 0.01 eV at +2, 0.01 eV at +1, 0.01 eV at 0, 0.02 eV at −1, 0.02 eV at −2, 0.03 eV at −3 and 0.03 eV at −4.", "At a charge of 0 the defect can capture a hole from the valence-band top, which frees 2.90 eV. The atoms then rearrange, by 43.9 amu^½ Å in mass-weighted distance, and give 1.83 eV to phonons, so the emission peaks at 1.07 eV. Of that relaxation, 0.36 eV is the correction for the cell's size, mostly for the ions' polarisation beyond it. The motion and its forces are only those within the cell. An atom moves by 1.5 Å or more, so that distance is too long if a like site lies nearer. By the forces that set off that motion, the phonons' mean energy is 34 meV, and so the Huang–Rhys factor is 54. That makes the band 0.59 eV wide at half its height in the cold, and 0.77 eV at 300 K. The two states' parabolas cross 0.16 eV up, which is the classical barrier to capture without light. Any error in HSE06's gap passes into these energies. One pair of parabolas doesn't describe so long a move, so the phonons' energy, the Huang–Rhys factor and the barrier can't be trusted. This isn't the light of a transition within Pd's own d or f shells, which wasn't calculated. In our one test, HSE06 put the emission of C in GaN 0.6 eV too low.", "In the study in r²SCAN, the last electron at a charge of −2 is bound hardly more deeply, if at all, than one that traps itself in the perfect crystal, which gains perhaps 0.41 eV with its self-interaction avoided. So it may belong or pass to the host, and that charge may not be stable. HSE06 often makes so wide a gap too narrow, by a few tenths of an eV or, in the widest, by over 2 eV, so levels may lie further from one edge or both than is given, and one just inside the true gap may be missed.", "The functionals r²SCAN and HSE06 agree that this defect can turn positive (a donor level) or negative (an acceptor level), and that it is stable at a charge of +4, +3, +2, +1, 0 and −2. A level counts here however deep it is, and needn't dope the crystal. Further charges may be stable in each. Of the levels that can be compared, (+3/+2) differs most: r²SCAN and HSE06 put it 23% and 19% of the way up their gaps, and differ by 4% of the gap. These results aren't independent: the hybrid starts from r²SCAN's structures and spins and tries no other charge, and r²SCAN takes HSE06's band edges. The defect wasn't calculated in DD-RSH-CAM.", "Across a series of dopants between the atoms in this crystal, r²SCAN and HSE06 agree on the trend of the levels that both give as values. Among 8 dopants, 32 pairs of those levels have the same charges and lie at least 5% of the gap apart in some functional, and both put 32 of these pairs in the same order. That leaves out any level that one of them doesn't settle, on which they may agree less. On whether a dopant can turn positive, negative, both or neither anywhere in the gap, they agree for 6 of the 7 whose stable charges both give. DD-RSH-CAM has too few of those levels to be compared.", "The remaining notes are on the crystal's structure and ground state.", "Only estimates put some other structures of this formula higher, so one may still be lower. They rest partly on a stored DFT result in ABINIT's r²SCAN, shifted by a fit to the scale of our DFT code's r²SCAN, and partly on structures that a learned potential relaxed, and DFT didn't."]}, "run_times": {"this_property": ["Our DFT code, r²SCAN single point (40 atoms, 3×3×3 k-mesh): 11 s on 4 vCPUs (Intel Xeon 6975P-C).", "Our DFT code, HSE06 single point with band energies (40 atoms, 2×2×2 k-mesh, bands at 2 k-points): 1.7 min on 16 vCPUs (AMD EPYC).", "Our DFT code, r²SCAN single point with band energies (40 atoms, 32 k-points, bands at 4 k-points): 79 s on 4 vCPUs (AMD EPYC 7R43).", "Our DFT code, r²SCAN DFPT Γ-point phonons, permittivity and Born charges with their ground state (40 atoms, 3×3×3 k-mesh, further k-points of its own for the field's response): 6 s on one H100 GPU.", "pydefect, finite-size charge corrections, 48 runs: 2 to 4 s each on 4 vCPUs, summing to 1.9 min.", "Its runs, timed or not, include those on the perfect crystal, and the semilocal search for the defect's structures."]}}